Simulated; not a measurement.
{"formula": "Zn2PN3", "space_group": "Cmc2_1", "property": "spin–orbit splittings at the band edges", "method": {"name": "r²SCAN with spin–orbit coupling", "program": "dft", "known_error": "In our tests on 11 semiconductors with no atom heavier than tellurium, r²SCAN's split-off energies were typically 5% under the measured ones (in Carrier and Wei, arXiv:cond-mat/0403409), while its gaps are usually too narrow, and its spin splittings have had only one test against measurement (Sakano et al., arXiv:1205.3005)."}, "notes": ["The bands, and so the gap, were made self-consistent with spin–orbit coupling, with no atom moved.", "Coordinates of k are in the reciprocal axes of the conventional cell.", "The remaining notes are on the crystal's structure and ground state.", "The gap in r²SCAN is typically 20 to 30% too narrow, by our tests."], "values": {"r²SCAN_gap_without_the_coupling_eV": 3.12, "r²SCAN_gap_with_the_coupling_eV": 3.12, "valence_top_at": "near k = (0.99, 0.33, 0)", "conduction_bottom_at": "Γ", "valence_spin_splitting_meV": 6, "conduction_spin_splitting_meV": 0, "conduction_spin_splitting_coefficient_α_eV_Å": "under 0.05"}, "measured": ["Measured: band gap 3.7 eV (powder, diffuse reflectance).", "Measured: band gap 4.2 eV (powder, N K-edge X-ray emission and absorption spectroscopy).", "Measured: optical gap 3.7 eV (at an unstated temperature, by diffuse reflectance spectroscopy, on a powder)."], "structure": {"cell": {"a": 9.329, "b": 5.448, "c": 4.931}, "sites": [["Zn", "8b", 0.1649, 0.1593, 0], ["P", "4a", 0, 0.3401, 0.4871], ["N", "4a", 0, 0.3811, 0.8335], ["N", "8b", 0.1445, 0.1958, 0.4043]], "relaxed_in": "r²SCAN", "starting_structure": "a calculated one from the Materials Project"}, "ground_state": {"method": "r²SCAN", "program": "dft", "energy_above_hull_meV_per_atom": 0, "magnetic_order": "none"}, "notes_on_the_results": {"notes": ["Without the coupling, neither edge is a threefold level that lies clear of the other bands, so no split-off energy is given.", "Spins at the valence edge: the band's two branches lie 5.8 meV apart. The edge is a valley away from the k-points at which time reversal makes them meet, so it has no Rashba coefficient.", "Spins at the conduction edge: the band's two branches lie within 1 meV of each other. Near Γ they have no splitting that is linear in k, or one with a coefficient under 0.05 eV Å."]}, "run_times": {"this_property": ["r²SCAN+SOC single point with band energies (12 atoms, 72 k-points, with a search for the band edges): 52 s on 16 vCPUs (AMD EPYC)."]}}